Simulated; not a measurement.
{"formula": "Ca2MgWO6", "space_group": "P2_1/c", "property": "point defect", "of": {"defect": "Nb on W's site"}, "method": {"name": "r²SCAN supercell at one k-point, searched from several starting structures in PBEsol, relaxed in VASP, given its energies by single points in our DFT code, corrected for its size, and set against HSE06's band edges", "program": "VASP 6.6.1 for the supercells' structures, with our DFT code for their energies, our DFT code for the band edges and the permittivity, and pydefect 0.10.1 for the correction", "known_error": "Twenty-four acceptors' levels were 0.26 eV from measured ones on average, and mostly too deep; formation energies were 0.5 eV off for Schottky and Frenkel pairs, nearly all in halides, and a like calculation of neutral oxygen vacancies was 0.8 eV off. All those tests but the oxygen vacancies' had VASP's energies for the supercells, and not our DFT code's. The cells weren't relaxed again in our DFT code, which would usually change the energies only slightly. A capture's relaxation and emission peak are more sensitive to that."}, "notes": ["Charges from +1 to −1 were calculated, in a supercell of 80 atoms whose images lie 10.8 Å apart. There, at one mean-value k-point, away from Γ, VASP relaxed eleven defect structures with PBEsol, and then, with r²SCAN, the best at each charge that the defect held. A relaxation stops, often at its first step in the second functional, once it is predicted to gain under 4 meV more in the first or 8 meV in the second, and that gain is counted. One that runs out of steps may have up to 50 meV left. The size correction (after Kumagai and Oba) uses a static permittivity of 18 to 21 by axis.", "Where Nb has a partly filled d or f shell, its levels are less sure, since r²SCAN misplaces such a shell.", "The remaining notes are on the crystal's structure and ground state.", "In a wide-gap oxide of Ti, V, Nb, Ta, Mo or W, the gap in r²SCAN is typically 0 to 15% below the measured edge of absorption, by our tests."], "values": {"host_band_gap_eV": 4.85, "stable_charges": [1, 0, -1], "transition_levels": [{"charges": "+1/0", "above_valence_band_eV": null, "below_conduction_band_eV": null}, {"charges": "0/-1", "above_valence_band_eV": 1.11, "below_conduction_band_eV": 3.74}], "formation_energy_with_fermi_level_at_valence_band_top_eV": {"+1": null, "0": 1.75, "-1": 2.86}, "formation_energy_with_fermi_level_in_mid_gap_eV": 0.43, "growth_for_these_energies": {"favours_the_defect": "most", "chemical_potentials_from_elements_at_0_K_eV": {"Nb": -8.67, "W": -7.9}, "in_equilibrium_with": ["O₂ gas at 1000 K and 1 bar", "solid MgO from the Materials Project", "solid Ca₃WO₆ from the Materials Project", "solid Ca₃MgNb₂O₉ (structure by analogy)"]}, "unpaired_electrons": {"+1": null, "0": 1, "-1": 0}, "capture_of_a_carrier": {"charge_before": 0, "captures": "electron", "zero_phonon_line_eV": 3.74, "relaxation_energy_eV": 1.01, "mean_phonon_energy_meV": 55, "huang_rhys_factor": 18.4, "classical_barrier_to_nonradiative_capture_eV": 1.84, "emission_peak_if_radiative_eV": 2.73, "emission_width_at_300_K_eV": 0.63}}, "structure": {"cell": {"a": 5.402, "b": 5.556, "c": 9.396, "beta": 124.95}, "sites": [["Ca", "4e", 0.2362, 0.0509, 0.7478], ["Mg", "2a", 0, 0, 0], ["W", "2d", 0.5, 0, 0.5], ["O", "4e", 0.17, 0.1953, 0.4563], ["O", "4e", 0.2589, 0.7162, 0.4509], ["O", "4e", 0.3483, 0.0276, 0.2595]], "relaxed_in": "r²SCAN", "starting_structure": "a measured one from the Crystallography Open Database"}, "ground_state": {"method": "r²SCAN", "program": "our DFT code", "energy_above_hull_meV_per_atom": 0, "magnetic_order": "none"}, "notes_on_the_results": {"notes": ["Aligned by the mean electrostatic potential, HSE06's valence-band top lies 0.74 eV below r²SCAN's, and its conduction-band bottom 0.39 eV above r²SCAN's, whose gap is 3.72 eV with the supercell's settings. These values leave out spin–orbit coupling, which narrows the ground state's gap by 0.08 eV. Unless it is said below, a deep level stays put while those edges move, so its depth changes by that edge's shift.", "The formation energies and levels are from single points in our DFT code with r²SCAN, at the same k-point, on the structures that VASP relaxed: the perfect cell's and the defect's at charges of +1, 0 and −1. The elements' energies are our DFT code's too, as the chemical potentials are. The structures, the spins, the orbitals that decide which states count and the relaxation that follows a capture are VASP's. So are r²SCAN's own gap and band edges above, and the energy by which the perfect crystal traps a carrier, which therefore compares only roughly with the energies here.", "At a charge of −1, it has 6 O at 2.00 Å, where W had 6 O at 1.92 Å. At a charge of 0, with one unpaired electron and 75% of the atoms' spin on two O, it has 6 O at 1.92 to 2.11 Å, where W had 6 O at 1.92 Å. At a charge of +1, it has 6 O at 1.89 to 2.16 Å, where W had 6 O at 1.92 Å, and one O atom has moved 0.9 Å off its site, and two O have formed a bond of 1.52 Å.", "At a charge of 0 the defect can capture an electron from the conduction-band bottom, which frees 3.74 eV. The atoms then move, by 2.2 amu^½ Å in mass-weighted distance, and give 1.01 eV to phonons, so the emission peaks at 2.73 eV. Of that relaxation, 0.37 eV is the correction for the cell's size, mostly for the ions' polarisation beyond it. The motion and its forces are only those within the cell. By the forces that set off that motion, the phonons' mean energy is 55 meV, and so the Huang–Rhys factor is 18. That makes the band 0.55 eV wide at half its height in the cold, and 0.63 eV at 300 K. The two states' parabolas cross 1.8 eV up, which is the classical barrier to capture without light. Any error in HSE06's gap passes into these energies. Stiff modes rule the phonons' mean energy, so the Huang–Rhys factor is a lower bound. This isn't the light of a transition within Nb's own d or f shells, which wasn't calculated. The electron is taken from its band's edge, though by this method it first traps itself in this crystal, by 0.54 eV, which would lower the zero-phonon line by as much. In our tests in GaN, this method's emission peaks were 0.15 to 0.9 eV too low.", "O₂ is taken as no richer than at 1000 K and 1 bar, and all else is at 0 K. With the Fermi level less than 1.99 eV below the conduction-band bottom its energy is below zero, so it would form until it had pushed the Fermi level back.", "By this method, the last hole at a charge of +1 is bound hardly more deeply, if at all, than one that traps itself in the perfect crystal, which gains 0.85 eV with its self-interaction avoided. So it may belong or pass to the host, and that charge may not be stable. The charge 0 is stable by only 0.10 eV, which is within this method's error, so it may not be stable at all. This Nb has no valence electron left to give once the defect's charge is −1, so at +1 the further holes are on the host's atoms. Only the nearest neighbours are listed, so longer bonds may be left out. In such a compound of W, HSE06's gap may be too wide as well as too narrow, and the levels' depths err with it. The edges' error also passes into the formation energies of charged states, and of those with a shallow or localised carrier.", "With two or more holes, this defect may have a lower structure than the search found, since two O atoms can then bond, and not every pair was tried. So the values that this is likeliest to change aren't given, and the others are for the structures that were found."]}, "run_times": {"this_property": ["Our DFT code, r²SCAN single point, 5 runs: from 10 s (20 atoms, 36 k-points) to 84 s (80 atoms, 1 k-point, charged cell) on 4 vCPUs, summing to 3.4 min.", "Our DFT code, HSE06 single point with band energies (20 atoms, 24 k-points, bands at 4 k-points): 66 s on 16 vCPUs (AMD EPYC).", "Our DFT code, r²SCAN single point with band energies (20 atoms, 90 k-points, bands at 4 k-points): 12 s on 4 vCPUs (AMD EPYC).", "Our DFT code, r²SCAN DFPT Γ-point phonons, permittivity and Born charges with their ground state (20 atoms, 36 k-points, further k-points of its own for the field's response): 56 s on 16 vCPUs (AMD EPYC).", "pydefect, finite-size charge corrections, 12 runs: 2 to 4 s each on 4 vCPUs, summing to 33 s.", "Its runs, timed or not, include those on the perfect crystal, and any on an element, but not those behind its hull of competing phases."]}}